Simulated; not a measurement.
{"material": "amorphous Si₆₄Mg₁₄Zn₁₄Al₈ oxide", "family": "silicate glasses and oxynitrides", "design": {"base": "Si", "second": "Al", "second_percent": 8, "third": "Zn", "third_percent": 14, "fourth": "Mg", "fourth_percent": 14, "nitrogen": 0}, "nominal_atomic_percent": {"Al": 2.99, "Mg": 5.22, "O": 62.69, "Si": 23.88, "Zn": 5.22}, "method": "One cell of this glass, which learned potentials quenched from the melt and DFT then relaxed. One cell's values scatter about the glass's. Springs kept the hot anions from pairing. So fast a quench leaves more disorder than a real glass has, and the composition may really crystallise or unmix. VASP then calculated the cells in r²SCAN+rVV10 at one k-point, without spin. A cell counts as relaxed if no force is over 0.15 eV/Å. A learned potential proposes how the ions follow a strain or a field, and directions in which it slides are pinned. That can leave one cell's modulus a fifth too high. The moduli are Voigt's averages, an upper bound. Neighbours are counted within 1.32 times the cation's usual distance to its three nearest anions, and their means are over the cations. The mean bond length averages each kind of bond's median. The formation energy is from the elements' crystals and molecules, whose runs had their own cutoff and k-meshes, with no correction. The electrons' responses are plain r²SCAN's. The spectrum is of independent electrons on a finer mesh, with the empty bands raised by HSE06's shift. Tauc's line is fitted where α is 30,000 to 200,000 per cm, and no gap is given where it ends well below the cells' lowest transitions. The index is at 633 nm, from ε∞ in a finite field, with that spectrum's dispersion.", "check_against_measurements": {"summary": "Against measurements on dense films and bulk glasses of oxides and oxynitrides, this method's mean error, and its root-mean-square error in a change, were: density 1% low and 5% (45 cases); Young's modulus 18% low and 21% (29 cases); index 1% high and 3% (34 cases); dielectric constant κ 3% low and 37% (76 cases); Tauc gap 13% low and 23% (31 cases, and 1 with no value). Over amorphous materials of all sorts, they were 1% high and 2% for 50 bond lengths, and 1% high and 13% for 53 coordination numbers. No formation energy or thermal conductivity was compared.", "properties": {"density": {"bar": "met", "least_change_taken_as_resolved": "12%"}, "Young's modulus": {"bar": "missed, with an error in a change of 21% (23% among films), against a bar of 11% and 64% for predicting no change", "least_change_taken_as_resolved": "26%"}, "refractive index": {"bar": "missed, with an error in a change of 4.1% among films, against a bar of 3.5% and 19% for predicting no change", "least_change_taken_as_resolved": "7%"}, "dielectric constant κ": {"bar": "missed, with an error in a change of 37% (45% among films), against a bar of 15% and 90% for predicting no change", "least_change_taken_as_resolved": "45%"}, "Tauc gap": {"bar": "missed, with an error in a change of 23%, against a bar of 9% and 39% for predicting no change", "least_change_taken_as_resolved": "26%"}, "mean bond length": {"bar": "missed, with an error in a change of 2.7% among films, against a bar of 2% and 22% for predicting no change", "least_change_taken_as_resolved": "4%"}, "mean coordination number": {"bar": "missed, with an error in a change of 13% (15% among films), against a bar of 10% and 69% for predicting no change", "least_change_taken_as_resolved": "17%"}}}, "atoms_in_the_cell": {"Al": 4, "Mg": 5, "O": 64, "Si": 24, "Zn": 5}, "density_g_per_cm3": 2.665, "youngs_modulus_gpa": 73.219, "mean_coordination": 4.079, "mean_bond_length_angstrom": 1.747, "formation_energy_ev_per_atom": -2.867, "static_dielectric_constant": 5.383, "refractive_index": 1.54, "tauc_gap_ev": 5.494, "bulk_modulus_gpa": 47.436, "shear_modulus_gpa": 29.458, "electronic_dielectric_constant": 2.341, "hse06_gap_between_levels_at_gamma_ev": 5.47, "failures": [], "structure_from_the_learned_potential": {"cubic_cell_side_angstrom": 11.239, "positions_angstrom": {"Al": [[1.477, 10.27, 1.989], [8.024, 9.845, 5.299], [11.115, 2.25, 11.032], [3.357, 3.691, 4.757]], "Mg": [[2.06, 7.867, 8.205], [2.045, 6.997, 11.139], [7.388, 5.158, 1.477], [7.226, 8.513, 2.415], [10.427, 8.526, 6.04]], "O": [[7.915, 5.761, 5.024], [1.122, 1.996, 7.966], [6.753, 1.237, 4.167], [2.105, 6.664, 4.031], [0.146, 2.327, 4.13], [1.093, 10.026, 0.333], [3.588, 9.056, 9.017], [1.441, 0.817, 2.289], [10.131, 0.447, 2.735], [5.71, 2.257, 10.244], [9.204, 4.842, 0.855], [4.022, 7.492, 0.51], [4.11, 2.704, 1.113], [7.399, 1.395, 8.475], [3.274, 7.051, 6.526], [0.79, 10.942, 9.137], [0.371, 9.521, 3.066], [10.555, 3.65, 10.189], [4.704, 10.757, 4.045], [5.564, 10.719, 8.335], [4.718, 10.661, 10.81], [8.229, 8.169, 5.733], [3.084, 9.815, 2.212], [4.043, 5.793, 2.428], [2.6, 2.947, 6.072], [9.108, 9.288, 2.156], [4.559, 5.165, 7.795], [4.654, 2.64, 4.191], [10.98, 4.963, 3.743], [3.047, 8.967, 4.77], [2.429, 4.079, 3.332], [0.14, 3.863, 6.242], [1.568, 1.819, 10.555], [5.859, 4.363, 0.639], [7.114, 9.95, 3.783], [6.475, 6.812, 1.786], [4.956, 8.293, 2.981], [10.092, 9.486, 10.31], [8.292, 2.631, 10.783], [8.108, 6.346, 7.605], [0.67, 7.652, 9.727], [1.479, 5.856, 1.498], [3.246, 0.532, 8.916], [6.813, 9.296, 0.648], [10.423, 0.65, 11.021], [1.041, 8.001, 6.217], [9.709, 9.953, 4.747], [3.013, 6.459, 9.443], [5.924, 0.21, 1.844], [6.736, 3.47, 5.631], [5.895, 6.934, 6.275], [11.158, 2.719, 1.516], [6.488, 7.091, 9.606], [4.301, 5.101, 5.155], [9.15, 3.445, 4.79], [7.495, 10.851, 6.547], [7.292, 0.255, 10.836], [7.083, 4.152, 3.119], [5.526, 1.375, 6.522], [10.203, 8.569, 7.872], [1.979, 4.458, 8.133], [3.81, 4.019, 10.058], [8.062, 4.904, 9.715], [9.167, 7.187, 9.902]], "Si": [[3.336, 4.985, 8.851], [2.297, 7.641, 5.304], [4.239, 10.516, 9.233], [4.894, 3.379, 11.079], [10.392, 8.105, 9.346], [4.877, 7.086, 1.82], [1.436, 3.326, 7.077], [7.867, 6.446, 9.209], [10.116, 10.087, 3.163], [6.093, 10.71, 0.406], [6.51, 0.46, 7.458], [0.039, 1.598, 2.718], [9.073, 4.076, 10.649], [1.733, 1.033, 9.089], [0.033, 10.613, 10.535], [4.566, 6.022, 6.411], [10.751, 3.729, 4.726], [7.213, 1.698, 10.047], [5.882, 2.185, 5.177], [7.511, 6.8, 6.194], [7.745, 4.211, 4.595], [2.414, 5.605, 2.823], [6.126, 11.198, 3.43], [3.909, 9.448, 3.509]], "Zn": [[2.553, 1.782, 1.08], [10.913, 4.825, 1.861], [4.734, 7.603, 9.906], [8.667, 9.747, 0.293], [5.178, 3.793, 2.549]]}}, "structure_relaxed_by_dft": {"cubic_cell_side_angstrom": 11.199, "positions_angstrom": {"Al": [[1.522, 10.248, 1.983], [8.01, 9.803, 5.274], [11.038, 2.211, 10.998], [3.313, 3.638, 4.722]], "Mg": [[2.064, 7.826, 8.172], [2.046, 7.015, 11.095], [7.364, 5.146, 1.447], [7.281, 8.483, 2.378], [10.372, 8.477, 6.037]], "O": [[7.903, 5.745, 4.938], [1.08, 2.002, 7.953], [6.754, 1.245, 4.179], [2.106, 6.642, 4.003], [0.174, 2.347, 4.126], [1.144, 9.981, 0.327], [3.574, 9.019, 8.993], [1.449, 0.831, 2.28], [10.104, 0.461, 2.755], [5.695, 2.249, 10.196], [9.19, 4.843, 0.827], [4.019, 7.497, 0.531], [4.118, 2.703, 1.112], [7.414, 1.372, 8.46], [3.266, 7.016, 6.497], [0.762, 10.889, 9.095], [0.411, 9.494, 3.051], [10.517, 3.604, 10.115], [4.729, 10.703, 4.127], [5.557, 10.68, 8.333], [4.661, 10.667, 10.786], [8.205, 8.131, 5.71], [3.138, 9.849, 2.228], [4.043, 5.753, 2.412], [2.542, 2.922, 6.042], [9.116, 9.287, 2.115], [4.543, 5.118, 7.76], [4.621, 2.596, 4.177], [10.929, 4.98, 3.736], [2.985, 8.962, 4.777], [2.411, 4.043, 3.284], [0.098, 3.882, 6.236], [1.535, 1.78, 10.532], [5.833, 4.408, 0.574], [7.124, 9.916, 3.749], [6.47, 6.799, 1.807], [4.914, 8.237, 3.04], [10.06, 9.4, 10.328], [8.281, 2.605, 10.786], [8.09, 6.256, 7.533], [0.675, 7.625, 9.674], [1.474, 5.851, 1.476], [3.22, 0.535, 8.857], [6.771, 9.276, 0.665], [10.363, 0.592, 11.018], [1.012, 7.926, 6.214], [9.696, 9.898, 4.731], [3.024, 6.437, 9.422], [5.862, 0.23, 1.87], [6.689, 3.492, 5.6], [5.875, 6.873, 6.215], [11.101, 2.715, 1.506], [6.477, 7.075, 9.516], [4.252, 5.048, 5.12], [9.106, 3.41, 4.744], [7.466, 10.802, 6.518], [7.256, 0.26, 10.84], [7.047, 4.109, 3.067], [5.513, 1.388, 6.533], [10.12, 8.582, 7.861], [1.948, 4.471, 8.091], [3.753, 3.965, 10.01], [8.003, 4.839, 9.654], [9.163, 7.072, 9.831]], "Si": [[3.314, 4.96, 8.818], [2.273, 7.606, 5.289], [4.211, 10.486, 9.205], [4.88, 3.382, 11.022], [10.341, 8.063, 9.317], [4.871, 7.074, 1.844], [1.393, 3.328, 7.057], [7.842, 6.384, 9.136], [10.113, 10.055, 3.151], [6.025, 10.675, 0.439], [6.501, 0.454, 7.446], [0.052, 1.61, 2.718], [9.047, 4.056, 10.591], [1.705, 1.023, 9.053], [0.043, 10.528, 10.506], [4.544, 5.969, 6.372], [10.7, 3.734, 4.711], [7.199, 1.694, 10.025], [5.854, 2.184, 5.172], [7.491, 6.75, 6.134], [7.71, 4.188, 4.542], [2.411, 5.581, 2.798], [6.118, 11.163, 3.447], [3.904, 9.429, 3.549]], "Zn": [[2.545, 1.808, 1.065], [10.881, 4.835, 1.849], [4.743, 7.574, 9.892], [8.636, 9.962, 0.313], [5.146, 3.793, 2.53]]}}, "run_times": ["melt and quench on the learned potential PET-MAD-S 1.6 (with VASP's single points, to correct its pressure), 6 runs (99 to 102 atoms): 2,968 to 6,028 s each on 4 vCPUs (AMD EPYC, Intel Xeon).", "r²SCAN+rVV10 relaxation in VASP, 6 runs (99 to 102 atoms): 503 to 1,456 s each on 16 vCPUs (AMD EPYC, Intel Xeon).", "r²SCAN response to a field in VASP, 4 runs (99 to 102 atoms): 785 to 2,443 s each on 16 vCPUs (AMD EPYC, Intel Xeon).", "r²SCAN response to a field in VASP (again, by damped steps, as the Born charges had missed their sum rule), 2 runs (99 to 102 atoms): 1,070 to 2,670 s each on 16 vCPUs (AMD EPYC, Intel Xeon).", "r²SCAN+rVV10 force constants in VASP, 4 runs (99 to 102 atoms): 1,160 to 1,916 s each on 16 vCPUs (AMD EPYC, Intel Xeon).", "r²SCAN+rVV10 elastic constants in VASP, 6 runs (99 to 102 atoms): 1,415 to 2,642 s each on 16 vCPUs (AMD EPYC, Intel Xeon).", "HSE06 levels in VASP, 4 runs (99 to 102 atoms): 114 to 654 s each on 16 vCPUs (AMD EPYC, Intel Xeon).", "r²SCAN optical spectrum in VASP, 4 runs (99 to 102 atoms): 414 to 1,578 s each on 16 vCPUs (AMD EPYC, Intel Xeon)."]}